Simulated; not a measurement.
{"subject": "Diffusion of one Fe adatom on Ni(111)", "series": ["Adatoms on Ni(111), in which the adatom changes", "Fe adatoms on metals' close-packed faces, in which the substrate's metal changes"], "substrate": "The cell has Ni₆₄ and one adatom, in 10.05 × 10.05 Å at 60°, and is 22.0 Å high. It was cut from the fcc crystal (a = 3.554 Å in RPBE), with close-packed rows along x, and its lowest 32 atoms are held. In RPBE the slab's moments of over 0.3 μB are all parallel. The clean slab was relaxed in each semilocal method, also from one random shake, which found nothing lower by over 0.02 eV. No other reconstruction was tried, whatever the real face does.", "method": {"RPBE": "Plane-wave PAW in the DFT code, with a cutoff of 420 eV (the middle of a smooth one), 3 × 3 k-points centred on Γ, Gaussian smearing of 0.15 eV extrapolated to zero, and a dipole correction. Spin is collinear, with a free moment. Each site and saddle is converged to 0.03 eV/Å on DFT's own forces, and each saddle's DFT curvature along its path is negative or nearly zero, unless a doubt says otherwise. Forces had an SCF tolerance of 1e-6 eV an atom, which is looser than the default. Each energy had the default, and the program's search for lower electronic states. In a magnetic slab that search keeps the order of the slab's moments.", "r²SCAN+rVV10": "Converged in the same way at its own lattice constant (-2.5%), with a cutoff of 510 eV. Its points began at RPBE's, and it had no search of its own for other sites or paths.", "search": "The learned potential PET-OMat-S v1.0.0, corrected to this case's 11 RPBE points, proposed the structures. From 6 unlike places it found 2 sites and traced 2 paths between sites, and 4 exchanges with one surface atom, of which DFT followed the lowest if it came within about 0.6 eV of the hops. Every energy here is DFT's, but which sites a saddle joins, and the stability of each point in other directions, rest on that corrected potential. An exchange that DFT didn't follow can still end far below the adatom's lowest site.", "left_out": "The energies have no zero-point or thermal part, and no spin–orbit coupling. The cell is neutral, and the surface has no defects but those named."}, "known_errors": ["Against 87 measured barriers on flat faces, mostly of metals, r²SCAN+rVV10's median error is 26% (0.08 eV), more often too high than too low, which misses our mark of 20%. Between cases that share an adatom or a substrate and differ by over 0.1 eV, it has the right order in 169 of 186 pairs, with a mean error of 47% of the mean difference. The measurements have errors too, and those of different laboratories sometimes differ severalfold. On the 67 that all three have, the median errors are 25% in r²SCAN+rVV10, 26% in PBEsol and 19% in RPBE.", "Against 26 measured adsorption energies of metal atoms, nearly all on metals, r²SCAN+rVV10's median error is 26% (0.53 eV; always guessing the measured median gives 15%), and it binds too strongly in 21. That misses our mark of 10%.", "A harder search from other starts, begun on another potential, was made for 24 random cases of this sort. It changed none of 31 barriers by over 0.03 eV, and 2 more had a value in only one of the searches. Rearranged structures are only met by chance, and it met one over 0.1 eV below the usual search's lowest in 1 of those cases. In one its lowest site was 1.6 eV (20%) higher.", "In 15 random cases on flat metals, two more layers with a finer k-mesh and more vacuum changed barriers by a mean of 0.01 eV (2% of their mean size) and at most 0.03 eV, and adsorption energies by a mean of 0.04 eV (1% or less of their mean size) and at most 0.14 eV. In 1 case the larger cell gave no barrier. In one more the two cells' lowest sites were unlike structures, 2.8 eV apart.", "In 11 random cases on flat metals, a wider cell changed barriers by a mean of 0.01 eV (3% of their mean size) and at most 0.07 eV, and adsorption energies by a mean of 0.04 eV (1% of their mean size) and at most 0.11 eV. In one more the two cells' lowest sites were unlike structures, 1.1 eV apart."], "meanings": "An adsorption energy is from the clean slab and the free atom, and is negative where the atom binds. A barrier for hopping is the highest saddle on the lowest route that was found from the adatom's lowest site to a copy of it, less that site's energy. A structure counts as rearranged, and not as a site, if an atom of the slab has left its place, or if the adatom lies over 2 Å below where it would touch the slab from above (by covalent radii).", "energies_eV": {"barrier for hopping, in the easiest direction": {"RPBE": 0.091, "r²SCAN+rVV10": 0.102}, "adsorption energy": {"RPBE": -3.46, "r²SCAN+rVV10": -4.054}}, "rates_per_second": {"about": "At 25, 100, 250 and 400 °C, for crossing one copy of that saddle from the site that its barrier counts from, by transition-state theory with no tunnelling or recrossing. Every method takes RPBE's prefactors, which treat the adatom alone, on a held slab, as a quantum harmonic oscillator. The prefactors haven't been checked against measurements, and an error of 0.1 eV in a barrier changes a rate 49-fold at 25 °C and 5.6-fold at 400 °C.", "hopping, in the easiest direction": {"prefactor": "2.4e12, 2.4e12, 2.4e12, 2.4e12 (from vibrations of 3.2, 3.2 and 6.7 THz at the site, and 4.3 and 6.7 THz across the saddle)", "RPBE": "7.1e10, 1.4e11, 3.2e11, 5.1e11", "r²SCAN+rVV10": "4.6e10, 1.0e11, 2.5e11, 4.2e11"}}, "routes_in_RPBE": {"barrier for hopping, in the easiest direction": "Routes of this height span the whole plane. On the corrected potential one of them has 2 moves, of 1.5 and 1.5 Å, and advances by (-1.3, -2.2) Å."}, "sites_and_saddles_in_RPBE": {"lowest site": {"place": "an hcp hollow (above an atom of the second layer)", "nearest_neighbours_A": "3 Ni at 2.29", "height_over_the_clean_slab's_outermost_atom_A": 1.75, "most_displaced_atom_of_the_slab": "Ni, by 0.06 Å", "adatom's_Bader_charge_e": 0.36, "adatom's_Hirshfeld_moment_muB_along_the_top_layer's": 3.4, "change_in_the_work_function_eV": -0.58, "atoms_around_the_adatom_A": "Fe 0.00 0.00 0.00; Ni -1.30 0.75 -1.72; Ni 1.31 0.75 -1.72; Ni 0.00 -1.51 -1.72; Ni 0.00 2.90 -1.72; Ni -2.51 -1.45 -1.72; Ni 2.51 -1.45 -1.72; Ni 0.00 0.00 -3.78"}, "saddle of the hop": {"energy_over_the_lowest_site_eV": 0.091, "place": "a bridge", "nearest_neighbours_A": "2 Ni at 2.23, 1 Ni at 2.62", "height_over_the_clean_slab's_outermost_atom_A": 1.75, "most_displaced_atom_of_the_slab": "Ni, by 0.12 Å", "adatom's_Bader_charge_e": 0.36, "adatom's_Hirshfeld_moment_muB_along_the_top_layer's": 3.39, "change_in_the_work_function_eV": -0.58, "adatom's_rough_share_of_the_motion_along_the_path": 0.96, "atoms_around_the_adatom_A": "Fe 0.00 0.00 0.00; Ni -1.35 -0.07 -1.78; Ni 1.35 -0.07 -1.78; Ni 0.00 2.05 -1.64; Ni 0.00 -2.19 -1.65; Ni -2.53 2.12 -1.73; Ni 2.53 2.12 -1.73; Ni -2.53 -2.26 -1.74; Ni 2.53 -2.26 -1.74; Ni 0.00 -0.80 -3.78; Ni -3.79 -0.08 -1.75; Ni 3.79 -0.08 -1.75"}, "other site 1": {"energy_over_the_lowest_site_eV": 0.031, "place": "an fcc hollow (above no atom of the second layer)", "nearest_neighbours_A": "3 Ni at 2.29", "height_over_the_clean_slab's_outermost_atom_A": 1.77, "most_displaced_atom_of_the_slab": "Ni, by 0.05 Å", "adatom's_Bader_charge_e": 0.36, "adatom's_Hirshfeld_moment_muB_along_the_top_layer's": 3.39, "change_in_the_work_function_eV": -0.59, "atoms_around_the_adatom_A": "Fe 0.00 0.00 0.00; Ni 0.00 1.49 -1.74; Ni -1.29 -0.75 -1.74; Ni 1.29 -0.75 -1.74; Ni -2.51 1.45 -1.75; Ni 2.51 1.45 -1.75; Ni 0.00 -2.90 -1.75; Ni -1.26 0.72 -3.80; Ni 1.26 0.72 -3.80; Ni 0.00 -1.45 -3.80"}}, "clean_surface": {"work_function_eV": {"RPBE": 4.86, "r²SCAN+rVV10": 4.98}, "top_layer's_d_band_centre_from_the_Fermi_level_eV": {"RPBE": {"Ni": -1.41}}, "largest_Hirshfeld_moment_of_an_atom_muB": {"RPBE": 0.71, "r²SCAN+rVV10": 0.84}}, "free_atom": {"moment_muB": {"RPBE": 4.0, "r²SCAN+rVV10": 4.0}}, "run_times": ["r²SCAN+rVV10 relaxation of a bulk metal in the DFT code (1 atoms): 9 s on 8 vCPUs (AMD EPYC).", "r²SCAN+rVV10 relaxation of a clean slab (64 atoms): 390 s on 16 vCPUs (AMD EPYC).", "RPBE relaxation of a bulk metal in the DFT code (1 atoms): 8 s on 8 vCPUs (AMD EPYC).", "RPBE relaxation of a clean slab, 2 runs (64 atoms): 31 to 157 s each on 16 vCPUs (AMD EPYC).", "search for sites and paths on the learned potential PET-OMat-S v1.0.0 (65 atoms): 104 s on 8 vCPUs (Intel Xeon).", "RPBE single points that steer the search in the DFT code, 3 runs (65 atoms): 65 to 174 s each on 16 vCPUs (AMD EPYC, Intel Xeon).", "search for sites and paths on the learned potential PET-OMat-S v1.0.0, corrected to the DFT points so far, 2 runs (65 atoms): 121 to 129 s each on 8 vCPUs (AMD EPYC, Intel Xeon).", "RPBE points that settle a minimum, and its search for lower states, in the DFT code, 2 runs (65 atoms): 147 to 236 s each on 16 vCPUs (AMD EPYC).", "RPBE points that settle a saddle, and its search for lower states, in the DFT code (65 atoms): 206 s on 16 vCPUs (AMD EPYC).", "RPBE single point of a clean slab, with the search for lower states, in the DFT code (64 atoms): 146 s on 16 vCPUs (AMD EPYC).", "RPBE states of a free atom in the DFT code (1 atoms): 76 s on 8 vCPUs (AMD EPYC).", "RPBE single points for the adatom's vibrations in the DFT code, 2 runs (65 atoms): 255 to 317 s each on 16 vCPUs (AMD EPYC, Intel Xeon).", "r²SCAN+rVV10 single point of a clean slab, with the search for lower states, in the DFT code (64 atoms): 299 s on 16 vCPUs (AMD EPYC).", "r²SCAN+rVV10 states of a free atom in the DFT code (1 atoms): 74 s on 8 vCPUs (AMD EPYC).", "r²SCAN+rVV10 points that settle a minimum, and its search for lower states, in the DFT code, 2 runs (65 atoms): 666 to 1,300 s each on 16 vCPUs (Intel Xeon).", "r²SCAN+rVV10 points that settle a saddle, and its search for lower states, in the DFT code (65 atoms): 626 s on 16 vCPUs (AMD EPYC)."]}